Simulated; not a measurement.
{"formula": "C11H19Cl2FeN2PS", "space_group": "P-1", "property": "electric field gradients and quadrupole couplings", "method": {"name": "r²SCAN+rVV10", "program": "dft", "known_error": "In our tests on 74 crystals, none a known magnet or with a U, 83 quadrupole couplings lay typically 10% from the measured ones, but small ones can be far off, and in four salts with nearly degenerate d orbitals Fe's Mössbauer splittings were mostly 1.6 to 3 times too large."}, "notes": ["The gradients are for atoms at rest. Vzz is the tensor's principal value of largest size. A coupling is the size of eQVzz/h, for the isotope's tabulated quadrupole moment Q (Stone, IAEA, INDC(NDS)-0833, 2021). A site's number counts its element's sites in the structure's order.", "The gradients are those of the magnetic state, whose order, uneven filling of the orbitals or slight distortion can give a site a gradient or an asymmetry that the structure's symmetry forbids. Where it makes a site's atoms differ, the largest is given. An NQR line leaves out the hyperfine field of that order, which would split it.", "Our tests had no ²H, and no ¹⁴N in a molecule. Where water or a CH₃, NH₃ or NH₄ group turns, a measured coupling is an average, and can be far smaller.", "The remaining notes are on the crystal's structure and ground state.", "Without a U, the gap in r²SCAN+rVV10 of a compound with moments on an open d shell can be several times too narrow.", "r²SCAN+rVV10 can choose the wrong magnetic order, or give one to a crystal that really has none."], "caution": "Some of these results are doubtful; see the notes after them.", "values": {"sites": {"N1": {"Vzz_1e21_V_per_m2": -8.55, "asymmetry": 0.28, "isotope": "14N", "quadrupole_coupling_size_MHz": 4.22, "highest_NQR_line_MHz": 3.47}, "N2": {"Vzz_1e21_V_per_m2": -5.77, "asymmetry": 0.36, "isotope": "14N", "quadrupole_coupling_size_MHz": 2.85, "highest_NQR_line_MHz": 2.4}, "H1": {"Vzz_1e21_V_per_m2": 3.05, "asymmetry": 0.22, "isotope": "2H", "quadrupole_coupling_size_MHz": 0.211, "highest_NQR_line_MHz": 0.169}, "H2": {"Vzz_1e21_V_per_m2": 2.65, "asymmetry": 0.01, "isotope": "2H", "quadrupole_coupling_size_MHz": 0.183, "highest_NQR_line_MHz": 0.138}, "H3": {"Vzz_1e21_V_per_m2": 2.81, "asymmetry": 0.03, "isotope": "2H", "quadrupole_coupling_size_MHz": 0.194, "highest_NQR_line_MHz": 0.147}, "H4": {"Vzz_1e21_V_per_m2": 2.79, "asymmetry": 0.02, "isotope": "2H", "quadrupole_coupling_size_MHz": 0.193, "highest_NQR_line_MHz": 0.146}, "H5": {"Vzz_1e21_V_per_m2": 2.81, "asymmetry": 0.03, "isotope": "2H", "quadrupole_coupling_size_MHz": 0.194, "highest_NQR_line_MHz": 0.147}, "H6": {"Vzz_1e21_V_per_m2": 2.81, "asymmetry": 0.08, "isotope": "2H", "quadrupole_coupling_size_MHz": 0.194, "highest_NQR_line_MHz": 0.15}, "H7": {"Vzz_1e21_V_per_m2": 2.83, "asymmetry": 0.04, "isotope": "2H", "quadrupole_coupling_size_MHz": 0.196, "highest_NQR_line_MHz": 0.149}, "H8": {"Vzz_1e21_V_per_m2": 2.82, "asymmetry": 0.04, "isotope": "2H", "quadrupole_coupling_size_MHz": 0.195, "highest_NQR_line_MHz": 0.148}, "H9": {"Vzz_1e21_V_per_m2": 2.78, "asymmetry": 0.04, "isotope": "2H", "quadrupole_coupling_size_MHz": 0.192, "highest_NQR_line_MHz": 0.146}, "H10": {"Vzz_1e21_V_per_m2": 2.7, "asymmetry": 0.02, "isotope": "2H", "quadrupole_coupling_size_MHz": 0.187, "highest_NQR_line_MHz": 0.141}, "H11": {"Vzz_1e21_V_per_m2": 2.77, "asymmetry": 0.03, "isotope": "2H", "quadrupole_coupling_size_MHz": 0.191, "highest_NQR_line_MHz": 0.145}, "H12": {"Vzz_1e21_V_per_m2": 2.77, "asymmetry": 0.05, "isotope": "2H", "quadrupole_coupling_size_MHz": 0.191, "highest_NQR_line_MHz": 0.146}, "H13": {"Vzz_1e21_V_per_m2": 2.85, "asymmetry": 0.06, "isotope": "2H", "quadrupole_coupling_size_MHz": 0.197, "highest_NQR_line_MHz": 0.151}, "H14": {"Vzz_1e21_V_per_m2": 2.76, "asymmetry": 0.03, "isotope": "2H", "quadrupole_coupling_size_MHz": 0.191, "highest_NQR_line_MHz": 0.145}, "H15": {"Vzz_1e21_V_per_m2": 2.63, "asymmetry": 0.01, "isotope": "2H", "quadrupole_coupling_size_MHz": 0.182, "highest_NQR_line_MHz": 0.137}, "H16": {"Vzz_1e21_V_per_m2": 2.81, "asymmetry": 0.04, "isotope": "2H", "quadrupole_coupling_size_MHz": 0.194, "highest_NQR_line_MHz": 0.148}, "H17": {"Vzz_1e21_V_per_m2": 2.76, "asymmetry": 0.07, "isotope": "2H", "quadrupole_coupling_size_MHz": 0.191, "highest_NQR_line_MHz": 0.147}, "H18": {"Vzz_1e21_V_per_m2": 2.8, "asymmetry": 0.02, "isotope": "2H", "quadrupole_coupling_size_MHz": 0.193, "highest_NQR_line_MHz": 0.146}, "H19": {"Vzz_1e21_V_per_m2": 2.79, "asymmetry": 0.03, "isotope": "2H", "quadrupole_coupling_size_MHz": 0.193, "highest_NQR_line_MHz": 0.146}, "Fe": {"Vzz_1e21_V_per_m2": 16.0, "asymmetry": 0.28}, "C1": {"Vzz_1e21_V_per_m2": 2.24, "asymmetry": 0.46}, "C2": {"Vzz_1e21_V_per_m2": 1.19, "asymmetry": 0.19}, "C3": {"Vzz_1e21_V_per_m2": 4.14, "asymmetry": 0.01}, "C4": {"Vzz_1e21_V_per_m2": 1.0, "asymmetry": 0.7}, "C5": {"Vzz_1e21_V_per_m2": -2.42, "asymmetry": 0.63}, "C6": {"Vzz_1e21_V_per_m2": 1.04, "asymmetry": 0.18}, "C7": {"Vzz_1e21_V_per_m2": 1.13, "asymmetry": 0.35}, "C8": {"Vzz_1e21_V_per_m2": 2.56, "asymmetry": 0.02}, "C9": {"Vzz_1e21_V_per_m2": 1.02, "asymmetry": 0.41}, "C10": {"Vzz_1e21_V_per_m2": 3.1, "asymmetry": 0.99}, "C11": {"Vzz_1e21_V_per_m2": 1.2, "asymmetry": 0.24}, "P": {"Vzz_1e21_V_per_m2": 5.94, "asymmetry": 0.63}, "S": {"Vzz_1e21_V_per_m2": 17.9, "asymmetry": 0.36, "isotope": "33S", "quadrupole_coupling_size_MHz": 30.1, "highest_NQR_line_MHz": 15.4}, "Cl1": {"Vzz_1e21_V_per_m2": 7.48, "asymmetry": 0.09, "Vzz_axis": "towards a neighbouring Fe", "isotope": "35Cl", "quadrupole_coupling_size_MHz": 14.8, "highest_NQR_line_MHz": 7.39}, "Cl2": {"Vzz_1e21_V_per_m2": 7.7, "asymmetry": 0.02, "Vzz_axis": "towards a neighbouring Fe", "isotope": "35Cl", "quadrupole_coupling_size_MHz": 15.2, "highest_NQR_line_MHz": 7.6}}}, "structure": {"cell": {"a": 8.198, "b": 10.02, "c": 10.067, "alpha": 85.21, "beta": 69.88, "gamma": 82.39}, "sites": [["N", "2i", 0.0865, 0.2989, 0.2873], ["N", "2i", 0.2828, 0.4201, 0.3398], ["H", "2i", 0.038, 0.6917, 0.7166], ["H", "2i", 0.0284, 0.8726, 0.8665], ["H", "2i", 0.0366, 0.2555, 0.6356], ["H", "2i", 0.0205, 0.9624, 0.3894], ["H", "2i", 0.0485, 0.8779, 0.099], ["H", "2i", 0.1086, 0.4701, 0.6925], ["H", "2i", 0.0644, 0.2814, 0.9684], ["H", "2i", 0.1271, 0.8903, 0.6021], ["H", "2i", 0.1316, 0.4226, 0.0214], ["H", "2i", 0.158, 0.0359, 0.6723], ["H", "2i", 0.2198, 0.968, 0.9876], ["H", "2i", 0.2393, 0.3627, 0.8498], ["H", "2i", 0.2552, 0.7489, 0.4008], ["H", "2i", 0.2367, 0.883, 0.1444], ["H", "2i", 0.3643, 0.1537, 0.9436], ["H", "2i", 0.4228, 0.4113, 0.0567], ["H", "2i", 0.4465, 0.5357, 0.3854], ["H", "2i", 0.4336, 0.7393, 0.9674], ["H", "2i", 0.4718, 0.6492, 0.1148], ["Fe", "2i", 0.4577, 0.2549, 0.3644], ["C", "2i", 0.0137, 0.5355, 0.3246], ["C", "2i", 0.0586, 0.9765, 0.6658], ["C", "2i", 0.0555, 0.6549, 0.3561], ["C", "2i", 0.0548, 0.0652, 0.185], ["C", "2i", 0.1314, 0.419, 0.3162], ["C", "2i", 0.1466, 0.9422, 0.0978], ["C", "2i", 0.1778, 0.3316, 0.9604], ["C", "2i", 0.2141, 0.6576, 0.378], ["C", "2i", 0.3147, 0.2423, 0.0091], ["C", "2i", 0.3219, 0.5386, 0.3692], ["C", "2i", 0.4676, 0.3202, 0.9962], ["P", "2i", 0.2159, 0.1727, 0.1888], ["S", "2i", 0.3894, 0.0731, 0.2705], ["Cl", "2i", 0.2858, 0.6663, 0.766], ["Cl", "2i", 0.3976, 0.2266, 0.5981]], "relaxed_in": "r²SCAN+rVV10", "starting_structure": "a measured one from the Crystallography Open Database"}, "ground_state": {"method": "r²SCAN+rVV10", "program": "dft", "energy_above_hull_meV_per_atom": 127, "magnetic_order": "ferromagnetic", "kind_of_order_is_decided_in_this_method": false}, "notes_on_the_results": {"notes": ["By Löwdin's projections, Cl1's p orbital along the axis of Vzz holds 1.80 electrons, and the two across it 1.92 each on average; Cl2's p orbital along the axis of Vzz holds 1.79 electrons, and the two across it 1.92 each on average. These counts move charge from anions to cations, so they compare only between sites with like neighbours, and to about 0.03 electron. In our tests an imbalance of under 0.2 electron followed the gradient poorly.", "Where the asymmetry is near 1, Vzz's sign and axis say little.", "The remaining notes are on the crystal's structure and ground state.", "The magnetic order is undecided, since the lowest states are too close to rank with confidence."]}, "run_times": {"this_property": ["r²SCAN+rVV10 single point with electric field gradients (74 atoms, 60 k-points, spin-polarised): 1.9 min on 16 vCPUs (Intel Xeon).", "r²SCAN+rVV10 single point (74 atoms, 60 k-points, spin-polarised): 5.0 min on 16 vCPUs (Intel Xeon).", "Together these used 1.8 vCPU-hours."]}}